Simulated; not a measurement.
{"material": "amorphous SiO₂/largely crystalline HfO₂ with an oxide layer of 75% La and 25% Hg", "family": "dipole layers between amorphous silica and largely crystalline hafnia", "design": {"dopant": "La", "codopant": "Hg", "share": 25}, "added_cations_1e14_per_cm2": {"Hg": 1.81, "La": 5.44}, "method": "Learned potentials made this structure. NEP89 quenched the two films, and PET-MAD relaxed them, and then, with every mass set to 25 u, melted the middle of the stack at 5000 K, held it at 3200 K for 4.5 ps, cooled it to 1400 K in 9 ps and then to 100 K, and relaxed it. r²SCAN at 500 eV (PAW, Γ point, dipole correction) then relaxed it for up to 12 steps, towards 0.12 eV/Å. Atoms tagged 0 stayed where the potentials put them, and those tagged 2 moved as one body. The undoped stacks' and crystalline oxides' values were calculated beforehand in the DFT code, with the same PAW files. A threshold shift is the vacuum step of a blank, which is the same stack with a layer of HfO₂, less this stack's.", "check_against_measurements": "This method missed its check: for six elements, differences between mean shifts were 0.32 V off, where 0.25 was allowed and predicting no change gives 0.44. That supports a large change's direction, and not its size. The other quantities are unchecked. No measured shift was compared for Hg.", "limits": "There is no silicon channel, gate metal or fixed charge, and the layer was put at the interface by hand. The potentials have no explicit long-range electrostatics. PET-MAD's energies favour large dipoles more than r²SCAN's do, so it probably exaggerates differences between layers. The slab's free faces can set its gap. The melt's height is fixed by an assumed volume for each oxide, which the added thickness mostly repeats.", "note": "This is one small glass. Its step scatters from glass to glass by 0.6 to 1.2 V, depending on the layer, so only the mean of many is a prediction. A state's shares are as the DFT code divides it among the atoms, and another division would give other shares.", "zero_of_the_shifts": "The blank only adds HfO₂ to HfO₂, which should shift nothing, yet its vacuum step lies 0.26 ± 0.05 V from that of the stack with no layer, for an unknown cause. So the zero of these shifts is unsure by about that much, and those from the blank were mostly more negative than the measured ones.", "threshold_shift_of_all_cells_V": {"mean": -0.756, "standard_error": 0.068, "cells": 102, "mean_from_the_stack_with_no_layer": -0.483}, "r2SCAN": {"vacuum_step_hafnia_less_silica_eV": -0.31, "slab_gap_eV": 1.304, "highest_filled_state_shares": {"O": 0.95, "Si": 0.0, "Hf": 0.05, "La": 0.0, "Hg": 0.0}, "lowest_empty_state_shares": {"O": 0.49, "Si": 0.02, "Hf": 0.03, "La": 0.01, "Hg": 0.46}, "threshold_shift_V": -1.279, "largest_force_left_eV_per_angstrom": 0.542, "dopants": {"Hg": {"effective_coordination_number": 3.68, "oxygen_bond_angstrom": 2.27, "share_of_its_oxygens_on_Si": 0.43, "share_of_its_oxygens_on_Hf": 0.57}, "La": {"effective_coordination_number": 5.59, "oxygen_bond_angstrom": 2.436, "share_of_its_oxygens_on_Si": 0.54, "share_of_its_oxygens_on_Hf": 0.54}}, "Si_O_Si_bridges": 41, "oxygens_on_one_Si": 14, "O_O_bonds": 0}, "structure_from_the_learned_potentials": {"cell_angstrom": [10.5, 10.5, 30.0], "elements": "O Si O O Si O O O O O O O Si Si O O Si Si O O Si O O O O O O Si Si O Si Si O Si Si Si O Si O O O Si Si O O O O O Si Si O O Si Si O O O O O O Si O O O O Si O O O O Si O O O O Hf O O Hf O O O O O O O Hf O O O O O O Hf O O O O Hf O O O Hf Hf O O Hf Hf O O O O O O O O Hf O Hf O Hf Hf O Hf O Hf O Hf O Hf Hf O Hf O O Hf O Hf Hf O O Hf O Hf O O O O La O Hg O La O Hg La O La O O La La O", "tags": "1110101000100111000001001001111110110001010111110001001000010100101100101222221122111122212121221122121111222111111212221222212121112121222112111111111111111111111", "positions_angstrom": [[2.422, 5.147, 10.519], [1.965, 6.564, 11.16], [9.294, 1.847, 12.22], [10.174, 3.996, 5.468], [5.116, 2.265, 11.46], [6.128, 1.006, 5.946], [5.402, 1.248, 10.244], [4.032, 7.667, 8.57], [0.287, 7.834, 7.784], [8.171, 8.088, 8.134], [4.204, 1.801, 12.693], [9.475, 1.37, 5.86], [5.433, 10.312, 6.841], [3.769, 4.634, 9.774], [9.731, 8.642, 10.121], [7.567, 10.349, 12.335], [9.619, 8.668, 8.534], [2.504, 10.096, 7.102], [2.319, 4.42, 5.847], [2.261, 8.677, 6.3], [0.765, 8.012, 6.24], [7.082, 6.922, 10.29], [1.303, 0.606, 6.729], [10.314, 9.224, 5.629], [0.702, 6.971, 15.517], [5.412, 8.695, 6.523], [7.575, 3.194, 5.77], [10.24, 2.59, 13.335], [4.115, 8.373, 12.224], [5.553, 7.631, 12.119], [8.495, 7.974, 17.475], [7.892, 1.29, 11.681], [10.203, 4.27, 10.089], [4.936, 7.294, 7.266], [5.878, 6.265, 11.238], [10.106, 4.923, 11.588], [6.409, 2.52, 8.073], [6.594, 1.3, 9.134], [6.242, 6.45, 7.713], [0.372, 3.882, 12.56], [8.523, 5.543, 8.692], [9.978, 7.826, 14.934], [10.264, 0.127, 6.513], [7.944, 1.283, 10.018], [6.031, 5.148, 12.337], [2.958, 7.176, 12.309], [5.794, 9.412, 15.999], [9.418, 8.623, 16.272], [9.132, 2.937, 6.177], [0.816, 5.0, 6.101], [6.099, 10.469, 8.323], [1.898, 7.668, 10.004], [6.217, 2.586, 6.447], [9.75, 4.507, 8.566], [8.682, 5.394, 12.082], [9.269, 3.171, 7.781], [0.504, 5.069, 7.699], [4.152, 6.164, 6.389], [0.719, 6.55, 5.536], [3.889, 9.131, 10.802], [3.755, 4.588, 6.62], [4.347, 3.429, 10.645], [2.544, 9.824, 8.694], [3.454, 4.271, 8.183], [10.463, 8.92, 13.802], [7.463, 6.754, 8.705], [4.842, 5.817, 10.063], [6.664, 2.348, 12.13], [3.888, 0.28, 6.7], [4.923, 3.544, 6.121], [3.114, 8.589, 9.51], [9.679, 10.195, 7.976], [2.322, 2.772, 19.086], [2.717, 2.415, 22.512], [10.492, 2.407, 22.706], [4.121, 7.656, 23.002], [2.75, 0.658, 24.463], [8.001, 0.659, 24.463], [5.94, 4.668, 17.45], [1.939, 8.489, 19.782], [10.485, 5.903, 22.711], [7.995, 4.158, 24.477], [9.063, 4.061, 20.874], [4.01, 8.663, 18.071], [4.047, 0.72, 18.526], [0.502, 5.5, 20.004], [9.368, 4.154, 23.002], [2.745, 4.155, 24.472], [0.311, 0.652, 24.521], [4.812, 3.075, 17.832], [2.709, 5.901, 22.514], [2.361, 6.076, 18.454], [7.959, 5.901, 22.516], [8.93, 5.958, 20.014], [7.968, 2.417, 22.516], [10.492, 9.402, 22.703], [5.992, 9.628, 19.922], [7.123, 7.214, 20.312], [1.459, 2.406, 24.094], [7.998, 7.654, 24.467], [8.257, 9.292, 18.428], [5.557, 7.661, 24.532], [5.1, 7.658, 16.695], [3.0, 1.761, 17.06], [5.4, 5.7, 15.799], [7.334, 1.374, 15.836], [4.121, 4.158, 23.001], [6.71, 2.409, 24.099], [5.238, 9.406, 22.71], [7.073, 4.808, 19.294], [8.801, 0.577, 20.813], [6.177, 2.056, 20.022], [9.425, 7.741, 20.914], [4.371, 4.31, 20.792], [7.137, 7.275, 17.022], [0.307, 7.655, 24.526], [5.606, 5.952, 20.276], [5.561, 0.658, 24.524], [9.373, 7.652, 22.999], [5.554, 4.158, 24.53], [7.89, 9.162, 20.419], [4.127, 0.659, 22.998], [2.746, 7.654, 24.469], [6.705, 5.907, 24.102], [5.242, 2.41, 22.709], [8.073, 2.389, 20.273], [5.235, 5.909, 22.715], [2.094, 6.638, 20.344], [2.716, 9.405, 22.513], [1.346, 4.272, 18.222], [8.78, 2.718, 16.527], [8.259, 1.905, 18.326], [1.458, 9.402, 24.094], [4.147, 7.445, 20.816], [7.968, 9.405, 22.514], [4.194, 2.395, 19.928], [0.304, 4.153, 24.528], [9.378, 0.654, 22.996], [6.708, 9.406, 24.096], [3.864, 0.692, 20.956], [3.937, 1.289, 15.386], [1.454, 5.902, 24.098], [2.142, 3.51, 16.566], [3.969, 9.439, 19.905], [1.777, 0.17, 16.641], [5.038, 6.214, 18.417], [10.066, 3.781, 17.642], [9.288, 3.14, 14.534], [1.656, 8.242, 17.371], [0.952, 1.673, 13.813], [3.195, 3.493, 13.732], [4.046, 9.417, 13.405], [5.845, 0.424, 14.272], [7.548, 4.187, 16.357], [2.842, 5.789, 14.81], [7.466, 5.104, 14.13], [9.401, 6.871, 18.262], [2.038, 10.307, 14.387], [8.703, 7.074, 14.239], [0.476, 6.337, 11.712], [6.392, 0.475, 17.795], [8.836, 8.238, 12.083], [3.289, 7.674, 15.727]]}, "structure_after_r2SCAN": {"cell_angstrom": [10.5, 10.5, 30.0], "elements": "O Si O O Si O O O O O O O Si Si O O Si Si O O Si O O O O O O Si Si O Si Si O Si Si Si O Si O O O Si Si O O O O O Si Si O O Si Si O O O O O O Si O O O O Si O O O O Si O O O O Hf O O Hf O O O O O O O Hf O O O O O O Hf O O O O Hf O O O Hf Hf O O Hf Hf O O O O O O O O Hf O Hf O Hf Hf O Hf O Hf O Hf O Hf Hf O Hf O O Hf O Hf Hf O O Hf O Hf O O O O La O Hg O La O Hg La O La O O La La O", "tags": "1110101000100111000001001001111110110001010111110001001000010100101100101222221122111122212121221122121111222111111212221222212121112121222112111111111111111111111", "positions_angstrom": [[2.386, 5.062, 10.507], [1.908, 6.475, 11.117], [9.398, 1.605, 12.165], [10.174, 3.996, 5.468], [5.201, 2.344, 11.508], [6.128, 1.006, 5.946], [5.454, 1.264, 10.318], [4.032, 7.667, 8.57], [0.287, 7.834, 7.784], [8.171, 8.088, 8.134], [4.359, 1.972, 12.836], [9.475, 1.37, 5.86], [5.433, 10.312, 6.841], [3.744, 4.586, 9.764], [9.725, 8.609, 10.13], [7.538, 10.239, 12.286], [9.619, 8.668, 8.534], [2.504, 10.096, 7.102], [2.319, 4.42, 5.847], [2.261, 8.677, 6.3], [0.765, 8.012, 6.24], [7.055, 6.9, 10.293], [1.303, 0.606, 6.729], [10.314, 9.224, 5.629], [0.456, 6.29, 15.502], [5.412, 8.695, 6.523], [7.575, 3.194, 5.77], [10.248, 2.373, 13.33], [4.047, 8.23, 12.193], [5.484, 7.481, 12.147], [8.053, 7.453, 17.335], [7.932, 1.179, 11.647], [10.256, 4.155, 10.05], [4.936, 7.294, 7.266], [5.833, 6.19, 11.175], [10.125, 4.75, 11.553], [6.409, 2.52, 8.073], [6.594, 1.3, 9.134], [6.242, 6.45, 7.713], [0.332, 3.734, 12.609], [8.523, 5.543, 8.692], [9.834, 7.306, 14.908], [10.264, 0.127, 6.513], [7.961, 1.242, 9.994], [5.998, 4.975, 12.167], [2.878, 7.062, 12.304], [5.491, 9.175, 15.99], [9.238, 8.007, 16.285], [9.132, 2.937, 6.177], [0.816, 5.0, 6.101], [6.099, 10.469, 8.323], [1.867, 7.605, 9.983], [6.217, 2.586, 6.447], [9.75, 4.507, 8.566], [8.644, 5.122, 11.934], [9.269, 3.171, 7.781], [0.504, 5.069, 7.699], [4.152, 6.164, 6.389], [0.719, 6.55, 5.536], [3.861, 9.034, 10.802], [3.755, 4.588, 6.62], [4.349, 3.394, 10.63], [2.544, 9.824, 8.694], [3.454, 4.271, 8.183], [10.443, 8.482, 13.941], [7.463, 6.754, 8.705], [4.784, 5.805, 10.01], [6.787, 2.32, 12.15], [3.888, 0.28, 6.7], [4.923, 3.544, 6.121], [3.072, 8.553, 9.49], [9.679, 10.195, 7.976], [2.027, 2.551, 18.838], [2.302, 2.074, 22.413], [10.076, 2.065, 22.608], [3.706, 7.315, 22.903], [2.334, 0.317, 24.364], [7.586, 0.317, 24.365], [5.571, 4.461, 17.342], [1.494, 8.182, 19.751], [10.07, 5.562, 22.612], [7.58, 3.816, 24.379], [8.685, 3.709, 20.768], [3.606, 8.424, 18.059], [3.733, 0.464, 18.444], [0.168, 5.07, 19.816], [8.953, 3.812, 22.904], [2.33, 3.814, 24.374], [-0.105, 0.31, 24.423], [4.538, 2.854, 17.777], [2.293, 5.56, 22.416], [2.012, 5.892, 18.359], [7.543, 5.56, 22.418], [8.458, 5.587, 19.995], [7.552, 2.076, 22.418], [10.076, 9.06, 22.604], [5.636, 9.308, 19.841], [6.71, 6.879, 20.306], [1.043, 2.065, 23.996], [7.582, 7.313, 24.369], [7.808, 8.787, 18.268], [5.141, 7.32, 24.433], [4.638, 7.506, 16.635], [2.695, 1.469, 17.062], [4.594, 5.454, 15.703], [7.179, 0.984, 15.738], [3.706, 3.816, 22.903], [6.294, 2.068, 24.0], [4.822, 9.064, 22.612], [6.632, 4.5, 19.199], [8.418, 0.211, 20.666], [5.815, 1.714, 19.933], [9.066, 7.386, 20.783], [3.947, 4.009, 20.687], [6.7, 6.842, 16.698], [-0.109, 7.313, 24.428], [5.175, 5.652, 20.193], [5.146, 0.316, 24.426], [8.958, 7.311, 22.9], [5.139, 3.816, 24.432], [7.547, 8.8, 20.323], [3.712, 0.318, 22.9], [2.33, 7.313, 24.371], [6.29, 5.565, 24.004], [4.827, 2.069, 22.61], [7.707, 2.035, 20.221], [4.819, 5.568, 22.617], [1.662, 6.329, 20.3], [2.3, 9.063, 22.415], [1.008, 4.091, 18.119], [8.423, 2.445, 16.435], [7.937, 1.692, 18.241], [1.042, 9.06, 23.996], [3.711, 7.117, 20.715], [7.552, 9.063, 22.416], [3.876, 2.105, 19.879], [-0.112, 3.812, 24.43], [8.963, 0.312, 22.898], [6.292, 9.065, 23.998], [3.469, 0.395, 20.849], [3.714, 0.992, 15.402], [1.038, 5.56, 24.0], [2.03, 3.364, 16.3], [3.641, 9.125, 19.918], [1.452, -0.046, 16.65], [4.696, 6.014, 18.318], [9.891, 3.416, 17.354], [9.174, 2.828, 14.474], [1.237, 8.095, 17.452], [1.028, 1.537, 13.834], [2.922, 2.889, 14.215], [3.953, 9.278, 13.37], [5.749, 0.188, 14.193], [7.095, 3.849, 16.142], [2.493, 5.598, 15.158], [7.444, 4.686, 13.869], [8.804, 6.29, 18.182], [1.907, 9.867, 14.438], [8.569, 6.721, 14.089], [0.427, 6.203, 11.694], [6.077, 0.187, 17.764], [8.801, 8.118, 12.05], [2.84, 7.835, 15.658]]}, "run_times": ["melt and quench of 2 cells with the learned potential PET-MAD, 64 runs (163 atoms): 2,840 to 6,545 s each on 4 vCPUs (AMD EPYC, Intel Xeon).", "r²SCAN relaxation, 112 runs (163 atoms): 130 to 1,193 s each on 16 vCPUs (AMD EPYC, Intel Xeon).", "HSE06 single point, 4 runs (163 atoms): 837 to 1,008 s each on 16 vCPUs (Intel Xeon)."]}